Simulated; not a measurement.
{"formula": "Rb2NaYBr6", "space_group": "P2_1/c", "property": "electric field gradients and quadrupole couplings", "method": {"name": "r²SCAN+rVV10", "program": "dft", "known_error": "In our tests on 74 crystals, 83 quadrupole couplings of various elements lay typically 10% from the measured ones, and within 25% four times in five, though small ones can be far off."}, "notes": ["The gradients are for atoms at rest. Vzz is the tensor's principal value of largest size. A coupling is the size of eQVzz/h, for the isotope's tabulated quadrupole moment Q (Stone, IAEA, INDC(NDS)-0833, 2021). A site's number counts its element's sites in the structure's order.", "The remaining notes are on the crystal's structure and ground state.", "The gap of a halide in r²SCAN+rVV10 is typically 25 to 35% too narrow, by our tests."], "caution": "Some of these results are doubtful; see the notes after them.", "values": {"sites": {"Rb": {"Vzz_1e21_V_per_m2": -1.19, "asymmetry": 0.87, "isotope": "87Rb", "quadrupole_coupling_size_MHz": 3.83, "highest_NQR_line_MHz": 2.14}, "Na": {"Vzz_1e21_V_per_m2": 0.107, "asymmetry": 0.93, "isotope": "23Na", "quadrupole_coupling_size_MHz": 0.268, "highest_NQR_line_MHz": 0.152}, "Y": {"Vzz_1e21_V_per_m2": 0.62, "asymmetry": 0.49}, "Br1": {"Vzz_1e21_V_per_m2": 8.7, "asymmetry": 0.21, "Vzz_axis": "towards a neighbouring Y", "isotope": "79Br", "quadrupole_coupling_size_MHz": 64.9, "highest_NQR_line_MHz": 32.7}, "Br2": {"Vzz_1e21_V_per_m2": 9.37, "asymmetry": 0.28, "Vzz_axis": "towards a neighbouring Y", "isotope": "79Br", "quadrupole_coupling_size_MHz": 69.9, "highest_NQR_line_MHz": 35.4}, "Br3": {"Vzz_1e21_V_per_m2": 8.95, "asymmetry": 0.25, "Vzz_axis": "towards a neighbouring Y", "isotope": "79Br", "quadrupole_coupling_size_MHz": 66.8, "highest_NQR_line_MHz": 33.8}}}, "structure": {"cell": {"a": 7.619, "b": 7.984, "c": 13.381, "beta": 124.28}, "sites": [["Rb", "4e", 0.2274, 0.0689, 0.75], ["Na", "2a", 0, 0, 0], ["Y", "2d", 0.5, 0, 0.5], ["Br", "4e", 0.1608, 0.1929, 0.4599], ["Br", "4e", 0.2719, 0.7062, 0.462], ["Br", "4e", 0.3331, 0.0104, 0.2543]], "relaxed_in": "r²SCAN+rVV10", "starting_structure": "a calculated one from the Open Quantum Materials Database"}, "ground_state": {"method": "r²SCAN+rVV10", "program": "dft", "energy_above_hull_meV_per_atom": 0, "magnetic_order": "none"}, "notes_on_the_results": {"notes": ["By Löwdin's projections, Br1's p orbital along the axis of Vzz holds 1.80 electrons, and the two across it 1.90 each on average; Br2's p orbital along the axis of Vzz holds 1.80 electrons, and the two across it 1.90 each on average; Br3's p orbital along the axis of Vzz holds 1.80 electrons, and the two across it 1.90 each on average. These counts move charge from anions to cations, so they compare only between sites with like neighbours, and to about 0.03 electron. In our tests an imbalance of under 0.2 electron followed the gradient poorly.", "Where the asymmetry is near 1, Vzz's sign and axis say little.", "The remaining notes are on the crystal's structure and ground state.", "Learned potentials relaxed some other structures of this formula and put them higher, and DFT didn't calculate them, so one may still be lower."]}, "run_times": {"this_property": ["r²SCAN+rVV10 single point with electric field gradients (20 atoms, 60 k-points): 13 s on 16 vCPUs (AMD EPYC).", "r²SCAN+rVV10 single point (20 atoms, 60 k-points): 35 s on 16 vCPUs (Intel Xeon).", "Together these used 13 vCPU-minutes."]}}